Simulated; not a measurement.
{"formula": "CuMnRuO6", "space_group": "C2/c", "property": "orbital make-up of the electronic states", "method": {"name": "r²SCAN+U (U = 3 eV on Cu and 1.7 eV on Mn), with Löwdin's projections of the states", "program": "our DFT code", "known_error": "In our tests on eleven compounds of Cr to Ni, VASP's U, which acts on other orbitals than our DFT code's, gave the d states 1 to 9 points more of the valence edge, in one made the lowest empty state another band's, and moved the d states' centre up by up to 0.4 eV and the anion's p down by up to 0.6 in the five where those were compared, while another choice of orbitals often changes a share by 10 to 60% of itself."}, "notes": ["Our DFT code projects the states on free atoms' orbitals, made orthogonal by Löwdin's method, and our own script averages over energy, so counts and shares are approximate.", "A shell's centre is the mean energy of the middle 80% of its filled states, over all its element's atoms, and its marks are the means around their 10% and 90% points. Its count includes its share of the bonds, so a formally empty shell has one too.", "What a shell has below the lowest energy that is counted, as in the 2s bands of N, O and F, is left out, so its count can be short.", "Energies are from the Fermi level, and states are counted down to −12 eV. A shell may have gaps between its marks, so its centre is a mean and needn't be a level. Weight in a distant band can pull a mark far out, and the centre too.", "The U lowers the filled states of the shell that it acts on and raises the empty ones, so these figures depend on its size.", "Densities of states are of both spins, and are converged to about 5%, except beside narrow peaks and in dips. Those at the Fermi level are averaged over about 0.1 eV, so beside a steep edge they take in its tail.", "The rest of the states lies in shells that aren't named, such as most elements' outer s, or in no orbital, as between the atoms. Most metals' empty p shells aren't projected on, so their neighbours' counts and shares take in part of that weight.", "The remaining notes are on the crystal's structure and ground state.", "r²SCAN+U can choose the wrong magnetic order, or give one to a crystal that really has none.", "With a U, an order of the d orbitals can distort a crystal far more than it really does."], "caution": "The crystal's structure or ground state is in some doubt; see the notes after the results.", "values": {"filled_shells": {"Cu 3d": {"electrons_per_atom": 9.1, "centre_eV": -3.92, "lower_mark_eV": -6.0, "upper_mark_eV": -1.9}, "Mn 3d": {"electrons_per_atom": 4.8, "centre_eV": -4.46, "lower_mark_eV": -6.7, "upper_mark_eV": -1.7}, "Ru 4d": {"electrons_per_atom": 5.5, "centre_eV": -4.8, "lower_mark_eV": -7.0, "upper_mark_eV": -0.7}, "O 2p": {"electrons_per_atom": 4.8, "centre_eV": -3.62, "lower_mark_eV": -6.6, "upper_mark_eV": -1.1}}, "states_at_the_fermi_level_per_eV_per_atom": 0.13, "mean_states_per_eV_per_atom_in_ranges_from_the_fermi_level": {"−1.5 to 0 eV": 0.5, "−0.3 to 0 eV": 0.3, "0 to 0.3 eV": 0.35, "0 to 1.5 eV": 0.33}, "shares_at_the_fermi_level_percent": {"O 2p": 55, "Ru 4d": 35, "Cu 3d": 4, "Mn 3d": 3, "the rest": 4}, "states_at_the_fermi_level_per_eV_per_atom_of_its_element": {"Cu 3d": 0.043, "Mn 3d": 0.037, "Ru 4d": 0.43, "O 2p": 0.11}}, "structure": {"cell": {"a": 4.84, "b": 8.704, "c": 8.725, "beta": 90.97}, "sites": [["Cu", "4a", 0, 0, 0], ["Mn", "4e", 0, 0.3563, 0.25], ["Ru", "4e", 0, 0.6828, 0.25], ["O", "8f", 0.1532, 0.4839, 0.8684], ["O", "8f", 0.1808, 0.1563, 0.87], ["O", "8f", 0.1806, 0.2023, 0.3642]], "relaxed_in": "r²SCAN+U (U = 3 eV on Cu and 1.7 eV on Mn)", "starting_structure": "a calculated one from the Alexandria database"}, "ground_state": {"method": "r²SCAN+U", "program": "our DFT code", "energy_above_hull_meV_per_atom": 67, "magnetic_order": "antiferromagnetic", "kind_of_order_is_decided_in_this_method": false}, "notes_on_the_results": {"notes": ["Within 1.5 eV of the Fermi level the density of states, per eV and atom and averaged over about 0.1 eV, is highest (0.79) at −1.25 eV. Within 1.5 eV of the Fermi level it is lowest (0.021) at +0.45 eV.", "The remaining notes are on the crystal's structure and ground state.", "The crystal's relaxation began in space group P-31c with 18 atoms in the primitive cell, and didn't keep that symmetry.", "The magnetic order is undecided, since the lowest states are too close to rank with confidence.", "The electrons with a U may settle in several states, and this is the lowest that a search found in this cell.", "The crystal comes out as a metal with its U, which suits insulators: a U favours moments, and an order of charges or orbitals that would open a gap can be missed.", "The ground state leaves out spin–orbit coupling, which is strong on Ru, and can change or remove the moments, and with them the order and any gap."]}, "run_times": {"this_property": ["Our DFT code, r²SCAN+U single point with density of states (36 atoms, 128 k-points, 896-point k-mesh for the density of states, spin-polarised): 4.0 min on 16 vCPUs (AMD EPYC)."]}}